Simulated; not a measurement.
{"material": "amorphous SiO₂/largely crystalline HfO₂ with an oxide layer of 75% P and 25% Al", "family": "dipole layers between amorphous silica and largely crystalline hafnia", "design": {"dopant": "P", "codopant": "Al", "share": 25}, "added_cations_1e14_per_cm2": {"Al": 1.81, "P": 5.44}, "method": "Learned potentials made this structure. NEP89 quenched the two films, and PET-MAD relaxed them, and then, with every mass set to 25 u, melted the middle of the stack at 5000 K, held it at 3200 K for 4.5 ps, cooled it to 1400 K in 9 ps and then to 100 K, and relaxed it. r²SCAN at 500 eV (PAW, Γ point, dipole correction) then relaxed it for up to 12 steps, towards 0.12 eV/Å. Atoms tagged 0 stayed where the potentials put them, and those tagged 2 moved as one body. The undoped stacks' and crystalline oxides' values were calculated beforehand in the DFT code, with the same PAW files. A threshold shift is the vacuum step of a blank, which is the same stack with a layer of HfO₂, less this stack's. In trials with P alone, no chain of bonds joined the silica to the hafnia in 3 of 16 cells. The shift of such a cell is that of two separate faces with the oxide between them, and not of a bonded gate stack.", "check_against_measurements": "This method missed its check: for six elements, differences between mean shifts were 0.32 V off, where 0.25 was allowed and predicting no change gives 0.44. That supports a large change's direction, and not its size. The other quantities are unchecked. Measured with Al alone, in other stacks: +40 mV for each 10¹⁴/cm² (Suarez-Segovia et al., IEEE Electron Device Letters), and +0.12 V for 0.56 nm of its oxide (Zheng et al., IEEE Transactions on Electron Devices, 2022). No measured shift was compared for P.", "limits": "There is no silicon channel, gate metal or fixed charge, and the layer was put at the interface by hand. The potentials have no explicit long-range electrostatics. PET-MAD's energies favour large dipoles more than r²SCAN's do, so it probably exaggerates differences between layers. The slab's free faces can set its gap. The melt's height is fixed by an assumed volume for each oxide, which the added thickness mostly repeats.", "note": "This is one small glass. Its step scatters from glass to glass by 0.6 to 1.2 V, depending on the layer, so only the mean of many is a prediction. A state's shares are as the DFT code divides it among the atoms, and another division would give other shares.", "zero_of_the_shifts": "The blank only adds HfO₂ to HfO₂, which should shift nothing, yet its vacuum step lies 0.26 ± 0.05 V from that of the stack with no layer, for an unknown cause. So the zero of these shifts is unsure by about that much, and those from the blank were mostly more negative than the measured ones.", "threshold_shift_of_all_cells_V": {"mean": -0.291, "standard_error": 0.093, "cells": 126, "mean_from_the_stack_with_no_layer": -0.027}, "r2SCAN": {"vacuum_step_hafnia_less_silica_eV": -0.881, "slab_gap_eV": 3.811, "highest_filled_state_shares": {"O": 0.95, "Si": 0.0, "Hf": 0.04, "P": 0.01, "Al": 0.0}, "lowest_empty_state_shares": {"O": 0.41, "Si": 0.0, "Hf": 0.59, "P": 0.0, "Al": 0.0}, "threshold_shift_V": -0.941, "largest_force_left_eV_per_angstrom": 0.096, "dopants": {"Al": {"effective_coordination_number": 4.87, "oxygen_bond_angstrom": 1.85, "share_of_its_oxygens_on_Si": 0.0, "share_of_its_oxygens_on_Hf": 0.67}, "P": {"effective_coordination_number": 3.94, "oxygen_bond_angstrom": 1.54, "share_of_its_oxygens_on_Si": 0.13, "share_of_its_oxygens_on_Hf": 0.65}}, "Si_O_Si_bridges": 45, "oxygens_on_one_Si": 6, "O_O_bonds": 0}, "structure_from_the_learned_potentials": {"cell_angstrom": [10.5, 10.5, 30.0], "elements": "O O Si O O O O O O Si Si Si Si O O Si O Si O O O Si Si O O Si O O Si O O O O Si O Si Si O O Si O O O O O O O O Si O O O Si O O O O Si Si Si Si O Si Si O O O O O Si O O Hf O O Hf O Hf Hf O O O Hf Hf O O Hf O Hf O Hf O O O Hf O Hf O O O O O Hf O O O O O O O O O O O O O O O O Hf O O Hf Hf O O O Hf O O Hf Hf O O O Hf O O Hf Hf O Hf Hf Hf O O P O O P P O O P O O O O P Al O P O O O O O O O Al", "tags": "11001001010010001110111011101010100111100110100101100101011000010011101021212121212121112222221211111221222211121111211111121122221122221221212211111111111111111111111111", "positions_angstrom": [[0.156, 3.044, 12.79], [4.444, 8.28, 9.985], [0.344, 5.976, 6.269], [9.718, 9.804, 5.457], [4.219, 2.2, 10.398], [4.152, 6.838, 7.955], [7.251, 0.693, 5.341], [9.589, 4.78, 11.064], [0.529, 8.757, 7.576], [6.745, 10.192, 11.484], [0.458, 9.596, 8.948], [3.5, 6.407, 6.528], [6.496, 5.469, 16.343], [6.832, 5.11, 6.819], [0.654, 3.058, 8.0], [5.507, 4.121, 6.687], [6.798, 10.327, 9.853], [9.446, 8.875, 11.315], [7.973, 5.729, 9.186], [6.113, 8.684, 7.961], [1.757, 2.489, 10.334], [5.163, 3.38, 9.76], [8.471, 5.905, 10.724], [4.323, 5.068, 6.072], [0.369, 9.17, 12.093], [1.868, 9.355, 11.462], [7.133, 5.753, 11.599], [5.189, 3.599, 8.195], [0.562, 2.105, 9.306], [5.562, 2.706, 5.815], [6.568, 5.762, 17.899], [8.28, 10.356, 7.545], [6.349, 1.116, 12.179], [6.818, 10.139, 8.228], [4.544, 0.043, 5.425], [2.908, 1.866, 11.28], [5.602, 5.272, 11.766], [5.638, 9.136, 12.039], [9.603, 9.388, 9.786], [5.759, 1.071, 5.978], [3.595, 9.379, 7.576], [1.957, 5.857, 16.035], [6.634, 2.955, 10.304], [9.48, 6.137, 7.198], [4.81, 6.609, 12.234], [8.721, 3.647, 7.549], [3.735, 7.748, 5.566], [1.687, 9.079, 9.873], [0.486, 8.895, 5.942], [9.776, 2.286, 10.294], [9.147, 7.296, 11.171], [1.92, 6.02, 6.746], [4.563, 8.34, 8.38], [8.198, 2.948, 12.352], [1.916, 9.595, 5.497], [4.807, 4.825, 10.417], [0.292, 7.362, 5.372], [4.49, 8.079, 11.594], [6.688, 2.678, 11.922], [8.717, 0.44, 6.073], [3.476, 9.358, 5.947], [0.119, 4.393, 5.79], [10.071, 3.192, 6.784], [9.564, 3.256, 11.588], [9.642, 1.796, 6.072], [0.574, 0.648, 8.572], [2.982, 8.396, 12.125], [2.502, 0.345, 11.59], [5.732, 3.843, 12.61], [8.234, 5.179, 7.686], [8.21, 9.672, 11.974], [5.866, 0.78, 7.575], [6.65, 5.881, 23.132], [2.255, 2.895, 17.794], [4.902, 6.994, 22.841], [9.431, 4.305, 16.846], [6.649, 4.508, 24.604], [4.739, 3.872, 20.513], [1.403, 3.217, 24.232], [5.175, 9.062, 15.694], [3.152, 4.508, 24.603], [8.578, 7.588, 19.192], [8.402, 8.467, 24.228], [1.367, 3.991, 20.666], [1.404, 9.722, 22.645], [10.321, 2.216, 17.711], [8.298, 3.984, 20.633], [10.116, 5.523, 21.005], [3.15, 5.881, 23.129], [3.151, 9.758, 24.604], [10.152, 0.634, 23.128], [10.151, 4.51, 24.605], [3.152, 2.067, 24.659], [6.652, 7.317, 24.657], [1.471, 9.849, 20.578], [1.403, 4.472, 22.648], [10.23, 6.446, 19.055], [2.773, 8.392, 20.4], [6.718, 0.885, 17.693], [4.833, 7.541, 19.652], [7.703, 9.369, 15.824], [8.4, 4.472, 22.649], [8.402, 3.217, 24.232], [0.116, 8.279, 20.354], [10.152, 2.069, 24.656], [3.151, 7.317, 24.654], [4.902, 1.746, 22.841], [10.152, 7.32, 24.656], [6.771, 8.772, 20.581], [3.66, 0.893, 14.814], [8.951, 4.697, 18.832], [8.4, 9.722, 22.644], [7.739, 4.546, 15.91], [10.029, 0.308, 20.992], [5.089, 4.823, 15.948], [10.174, 2.875, 20.487], [8.401, 6.996, 22.84], [1.444, 5.237, 19.097], [6.55, 3.169, 21.101], [3.519, 10.052, 16.454], [3.035, 2.936, 20.715], [4.025, 9.982, 18.323], [3.403, 4.535, 16.881], [6.651, 0.631, 23.131], [9.99, 6.093, 17.058], [3.175, 5.536, 21.08], [10.151, 9.76, 24.598], [1.403, 8.467, 24.228], [4.901, 9.719, 22.647], [1.403, 1.749, 22.841], [8.766, 9.15, 20.525], [3.064, 6.63, 19.412], [4.902, 4.47, 22.646], [6.652, 2.067, 24.657], [6.652, 9.758, 24.603], [4.902, 8.465, 24.23], [8.955, 10.28, 18.779], [8.401, 1.748, 22.84], [3.151, 0.631, 23.132], [6.693, 6.966, 19.423], [1.401, 6.997, 22.839], [4.688, 9.519, 20.255], [10.15, 5.882, 23.132], [4.902, 3.216, 24.23], [8.011, 2.152, 19.36], [3.158, 2.465, 12.811], [2.878, 2.105, 14.319], [6.637, 7.012, 15.623], [9.377, 1.52, 14.499], [10.467, 2.46, 14.268], [2.266, 7.187, 16.731], [6.102, 0.648, 20.147], [4.099, 4.838, 18.784], [6.494, 8.454, 16.147], [2.374, 8.454, 15.886], [3.661, 6.816, 17.333], [1.14, 0.941, 19.163], [5.518, 2.726, 18.813], [1.315, 1.703, 17.789], [9.741, 1.419, 19.459], [6.607, 8.559, 17.716], [6.536, 1.633, 19.042], [3.085, 3.315, 15.176], [1.463, 7.535, 18.029], [1.765, 0.641, 16.805], [0.079, 3.645, 15.237], [6.855, 5.672, 20.912], [1.371, 1.658, 14.343], [3.219, 0.272, 21.047], [7.775, 10.011, 17.512]]}, "structure_after_r2SCAN": {"cell_angstrom": [10.5, 10.5, 30.0], "elements": "O O Si O O O O O O Si Si Si Si O O Si O Si O O O Si Si O O Si O O Si O O O O Si O Si Si O O Si O O O O O O O O Si O O O Si O O O O Si Si Si Si O Si Si O O O O O Si O O Hf O O Hf O Hf Hf O O O Hf Hf O O Hf O Hf O Hf O O O Hf O Hf O O O O O Hf O O O O O O O O O O O O O O O O Hf O O Hf Hf O O O Hf O O Hf Hf O O O Hf O O Hf Hf O Hf Hf Hf O O P O O P P O O P O O O O P Al O P O O O O O O O Al", "tags": "11001001010010001110111011101010100111100110100101100101011000010011101021212121212121112222221211111221222211121111211111121122221122221221212211111111111111111111111111", "positions_angstrom": [[0.262, 3.041, 12.62], [4.444, 8.286, 9.98], [0.344, 5.976, 6.269], [9.718, 9.804, 5.457], [4.259, 2.022, 10.194], [4.152, 6.838, 7.955], [7.251, 0.693, 5.341], [9.529, 4.763, 11.034], [0.529, 8.757, 7.576], [6.744, 10.178, 11.479], [0.458, 9.596, 8.948], [3.5, 6.407, 6.528], [6.848, 5.841, 15.89], [6.832, 5.11, 6.819], [0.654, 3.058, 8.0], [5.507, 4.121, 6.687], [6.801, 10.324, 9.85], [9.447, 8.863, 11.314], [7.96, 5.748, 9.169], [6.113, 8.684, 7.961], [1.796, 2.501, 10.242], [5.178, 3.298, 9.743], [8.435, 5.91, 10.714], [4.323, 5.068, 6.072], [0.372, 9.17, 12.08], [1.873, 9.38, 11.462], [7.078, 5.759, 11.551], [5.189, 3.599, 8.195], [0.568, 2.1, 9.284], [5.562, 2.706, 5.815], [6.947, 6.128, 17.445], [8.28, 10.356, 7.545], [6.346, 1.1, 12.176], [6.818, 10.139, 8.228], [4.544, 0.043, 5.425], [2.958, 1.847, 11.132], [5.57, 5.228, 11.768], [5.649, 9.11, 12.029], [9.607, 9.363, 9.78], [5.759, 1.071, 5.978], [3.595, 9.379, 7.576], [2.284, 6.195, 15.625], [6.653, 2.939, 10.323], [9.48, 6.137, 7.198], [4.771, 6.578, 12.192], [8.721, 3.647, 7.549], [3.735, 7.748, 5.566], [1.7, 9.11, 9.87], [0.486, 8.895, 5.942], [9.775, 2.27, 10.248], [9.126, 7.288, 11.175], [1.92, 6.02, 6.746], [4.563, 8.34, 8.38], [8.251, 2.862, 12.361], [1.916, 9.595, 5.497], [4.742, 4.686, 10.473], [0.292, 7.362, 5.372], [4.488, 8.067, 11.586], [6.726, 2.655, 11.942], [8.717, 0.44, 6.073], [3.476, 9.358, 5.947], [0.119, 4.393, 5.79], [10.071, 3.192, 6.784], [9.565, 3.238, 11.538], [9.642, 1.796, 6.072], [0.574, 0.648, 8.572], [2.991, 8.425, 12.118], [2.485, 0.384, 11.6], [5.805, 3.83, 12.64], [8.234, 5.179, 7.686], [8.213, 9.669, 11.965], [5.866, 0.78, 7.575], [7.05, 6.196, 22.717], [2.669, 3.231, 17.444], [5.301, 7.309, 22.426], [9.73, 4.653, 16.476], [7.049, 4.823, 24.189], [5.164, 4.212, 20.103], [1.803, 3.532, 23.817], [5.545, 9.403, 15.303], [3.552, 4.823, 24.188], [8.966, 7.914, 18.788], [8.801, 8.782, 23.813], [1.783, 4.315, 20.252], [1.804, 10.037, 22.23], [10.742, 2.552, 17.366], [8.687, 4.274, 20.236], [10.527, 5.84, 20.591], [3.55, 6.196, 22.715], [3.55, 10.073, 24.189], [10.551, 0.949, 22.713], [10.551, 4.825, 24.19], [3.551, 2.382, 24.244], [7.051, 7.632, 24.242], [1.876, 10.158, 20.176], [1.802, 4.787, 22.233], [10.614, 6.773, 18.665], [3.186, 8.712, 20.011], [7.136, 1.258, 17.232], [5.235, 7.897, 19.165], [8.074, 9.733, 15.346], [8.799, 4.787, 22.234], [8.801, 3.532, 23.817], [0.503, 8.603, 19.954], [10.551, 2.384, 24.241], [3.55, 7.632, 24.24], [5.301, 2.061, 22.427], [10.551, 7.635, 24.241], [7.162, 9.084, 20.183], [4.035, 1.245, 14.525], [9.295, 5.039, 18.45], [8.799, 10.037, 22.229], [8.088, 4.917, 15.446], [10.409, 0.632, 20.574], [5.429, 5.197, 15.508], [10.57, 3.202, 20.099], [8.8, 7.312, 22.426], [1.849, 5.572, 18.683], [6.951, 3.45, 20.718], [3.888, 10.344, 16.084], [3.458, 3.283, 20.314], [4.427, 10.297, 17.923], [3.768, 4.904, 16.494], [7.051, 0.946, 22.716], [10.352, 6.408, 16.663], [3.58, 5.87, 20.662], [10.55, 10.075, 24.183], [1.802, 8.782, 23.813], [5.301, 10.034, 22.232], [1.802, 2.064, 22.426], [9.153, 9.486, 20.088], [3.465, 6.974, 19.007], [5.302, 4.785, 22.231], [7.052, 2.382, 24.243], [7.052, 10.073, 24.188], [5.302, 8.78, 23.815], [9.363, 10.62, 18.333], [8.801, 2.063, 22.425], [3.551, 0.946, 22.717], [7.085, 7.283, 19.002], [1.801, 7.312, 22.424], [5.105, 9.844, 19.85], [10.55, 6.197, 22.717], [5.302, 3.531, 23.815], [8.418, 2.478, 18.943], [3.307, 2.654, 12.524], [3.155, 2.392, 14.059], [7.006, 7.378, 15.177], [9.704, 1.7, 14.592], [10.745, 2.628, 14.152], [2.592, 7.516, 16.326], [6.504, 0.964, 19.672], [4.513, 5.191, 18.369], [6.886, 8.817, 15.718], [2.707, 8.785, 15.486], [3.995, 7.145, 16.913], [1.559, 1.295, 18.826], [5.95, 3.088, 18.392], [1.73, 2.042, 17.452], [10.146, 1.742, 19.061], [7.058, 8.92, 17.278], [6.947, 1.971, 18.595], [3.37, 3.66, 14.814], [1.812, 7.882, 17.63], [2.17, 0.953, 16.496], [0.413, 3.927, 14.94], [7.197, 5.958, 20.475], [1.672, 1.884, 14.181], [3.618, 0.589, 20.637], [8.21, 10.396, 17.025]]}, "run_times": ["melt and quench of 2 cells with the learned potential PET-MAD, 64 runs (170 atoms): 2,314 to 6,516 s each on 4 vCPUs (AMD EPYC, Intel Xeon).", "r²SCAN relaxation, 128 runs (170 atoms): 113 to 1,440 s each on 16 vCPUs (AMD EPYC, Intel Xeon).", "HSE06 single point, 3 runs (170 atoms): 576 to 967 s each on 16 vCPUs (AMD EPYC, Intel Xeon)."]}